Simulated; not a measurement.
{"formula": "Pd3Au3InAl2", "space_group": "P-62m", "property": "orbital make-up of the electronic states", "method": {"name": "r²SCAN, with Löwdin's projections of the states", "program": "our DFT code", "known_error": "In our tests on 61 crystals, our DFT code and VASP agreed within 0.05 eV on a centre and 1 point on a share nine times in ten, but another choice of orbitals often changes a share by 10 to 60% of itself, and typically moves a centre by 0.1 eV, or by 0.3 for an early metal's d and 0.7 for a metal's p."}, "notes": ["Our DFT code projects the states on free atoms' orbitals, made orthogonal by Löwdin's method, and our own script averages over energy, so counts and shares are approximate.", "A shell's centre is the mean energy of the middle 80% of its filled states, over all its element's atoms, and its marks are the means around their 10% and 90% points. Its count includes its share of the bonds, so a formally empty shell has one too.", "Energies are from the Fermi level, and states are counted down to −12 eV, or −17 for In 5s, In 5p and Al 3p. A shell may have gaps between its marks, so its centre is a mean and needn't be a level. Weight in a distant band can pull a mark far out, and the centre too.", "Densities of states are of both spins, and are converged to about 5%, except beside narrow peaks and in dips. Those at the Fermi level are averaged over about 0.1 eV, so beside a steep edge they take in its tail.", "The rest of the states lies in shells that aren't named, such as most elements' outer s, or in no orbital, as between the atoms. Most metals' empty p shells aren't projected on, so their neighbours' counts and shares take in part of that weight.", "These states are calculated without spin–orbit coupling, which would split Au 5d and In 5p."], "structure": {"cell": {"a": 7.368, "c": 3.133}, "sites": [["Pd", "3f", 0.3748, 0, 0], ["Au", "3g", 0.6896, 0, 0.5], ["In", "1a", 0, 0, 0], ["Al", "2d", "1/3", "2/3", 0.5]], "relaxed_in": "r²SCAN", "starting_structure": "a calculated one from the Alexandria database"}, "values": {"filled_shells": {"Pd 4d": {"electrons_per_atom": 9.4, "centre_eV": -2.93, "lower_mark_eV": -5.3, "upper_mark_eV": -1.7}, "Au 5d": {"electrons_per_atom": 9.6, "centre_eV": -5.23, "lower_mark_eV": -6.5, "upper_mark_eV": -2.9}, "In 5s": {"electrons_per_atom": 1.2, "centre_eV": -6.49, "lower_mark_eV": -9.6, "upper_mark_eV": -1.1}, "In 5p": {"electrons_per_atom": 2.3, "centre_eV": -4.16, "lower_mark_eV": -7.9, "upper_mark_eV": -0.7}, "Al 3p": {"electrons_per_atom": 2.2, "centre_eV": -3.97, "lower_mark_eV": -7.2, "upper_mark_eV": -0.6}}, "states_at_the_fermi_level_per_eV_per_atom": 0.21, "mean_states_per_eV_per_atom_in_ranges_from_the_fermi_level": {"−1.5 to 0 eV": 0.35, "−0.3 to 0 eV": 0.24, "0 to 0.3 eV": 0.23, "0 to 1.5 eV": 0.26}, "shares_at_the_fermi_level_percent": {"Al 3p": 31, "Pd 4d": 25, "In 5p": 11, "Au 5d": 8, "In 5s": 3, "the rest": 22}, "states_at_the_fermi_level_per_eV_per_atom_of_its_element": {"Pd 4d": 0.16, "Au 5d": 0.05, "In 5s": 0.063, "In 5p": 0.21, "Al 3p": 0.29}}, "ground_state": {"method": "r²SCAN", "program": "our DFT code", "energy_above_hull_meV_per_atom": 81, "magnetic_order": "none"}, "notes_on_the_results": {"notes": ["Within 1.5 eV of the Fermi level the density of states, per eV and atom and averaged over about 0.1 eV, is highest (0.41) at −0.90 eV. Within 1.5 eV of the Fermi level it is lowest (0.21) at the Fermi level."]}, "run_times": {"this_property": ["Our DFT code, r²SCAN single point with density of states (9 atoms, 396 k-points, 2,541-point k-mesh for the density of states): 17 s on 16 vCPUs (AMD EPYC)."]}}